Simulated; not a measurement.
{"material": "amorphous SiO₂/largely crystalline HfO₂ with an oxide layer of 50% In and 50% Li", "family": "dipole layers between amorphous silica and largely crystalline hafnia", "design": {"dopant": "Li", "codopant": "In", "share": 50}, "added_cations_1e14_per_cm2": {"In": 3.63, "Li": 3.63}, "method": "Learned potentials made this structure. NEP89 quenched the two films, and PET-MAD relaxed them, and then, with every mass set to 25 u, melted the middle of the stack at 5000 K, held it at 3200 K for 4.5 ps, cooled it to 1400 K in 9 ps and then to 100 K, and relaxed it. r²SCAN at 500 eV (PAW, Γ point, dipole correction) then relaxed it for up to 12 steps, towards 0.12 eV/Å. Atoms tagged 0 stayed where the potentials put them, and those tagged 2 moved as one body. The undoped stacks' and crystalline oxides' values were calculated beforehand in the DFT code, with the same PAW files. A threshold shift is the vacuum step of a blank, which is the same stack with a layer of HfO₂, less this stack's.", "check_against_measurements": "This method missed its check: for six elements, differences between mean shifts were 0.32 V off, where 0.25 was allowed and predicting no change gives 0.44. That supports a large change's direction, and not its size. The other quantities are unchecked. No measured shift was compared for In. No measured shift was compared for Li.", "limits": "There is no silicon channel, gate metal or fixed charge, and the layer was put at the interface by hand. The potentials have no explicit long-range electrostatics. PET-MAD's energies favour large dipoles more than r²SCAN's do, so it probably exaggerates differences between layers. The slab's free faces can set its gap. The melt's height is fixed by an assumed volume for each oxide, which the added thickness mostly repeats.", "note": "This is one small glass. Its step scatters from glass to glass by 0.6 to 1.2 V, depending on the layer, so only the mean of many is a prediction. A state's shares are as the DFT code divides it among the atoms, and another division would give other shares.", "zero_of_the_shifts": "The blank only adds HfO₂ to HfO₂, which should shift nothing, yet its vacuum step lies 0.26 ± 0.05 V from that of the stack with no layer, for an unknown cause. So the zero of these shifts is unsure by about that much, and those from the blank were mostly more negative than the measured ones.", "threshold_shift_of_all_cells_V": {"mean": -0.662, "standard_error": 0.074, "cells": 127, "mean_from_the_stack_with_no_layer": -0.394}, "r2SCAN": {"vacuum_step_hafnia_less_silica_eV": -1.151, "slab_gap_eV": 3.665, "highest_filled_state_shares": {"O": 0.95, "Si": 0.0, "Hf": 0.04, "In": 0.0, "Li": 0.0}, "lowest_empty_state_shares": {"O": 0.55, "Si": 0.03, "Hf": 0.06, "In": 0.33, "Li": 0.03}, "threshold_shift_V": -0.125, "largest_force_left_eV_per_angstrom": 0.77, "dopants": {"In": {"effective_coordination_number": 4.87, "oxygen_bond_angstrom": 2.128, "share_of_its_oxygens_on_Si": 0.33, "share_of_its_oxygens_on_Hf": 0.6}, "Li": {"effective_coordination_number": 3.71, "oxygen_bond_angstrom": 2.034, "share_of_its_oxygens_on_Si": 0.56, "share_of_its_oxygens_on_Hf": 0.5}}, "Si_O_Si_bridges": 41, "oxygens_on_one_Si": 14, "O_O_bonds": 0}, "structure_from_the_learned_potentials": {"cell_angstrom": [10.5, 10.5, 28.0], "elements": "O O O O O O Si O Si Si Si O O O O O Si Si Si O O O O O O Si Si Si O O O Si O O O O Si O O O O Si O O O O Si Si O O Si Si O O Si O O O O O Si Si Si Si O O O Si O O O Si O O Hf O O Hf Hf Hf O O O Hf O O O O Hf O O O Hf O O Hf O O O O Hf O Hf O O Hf O O O O O O Hf Hf Hf O Hf Hf O O O Hf Hf O Hf O O O Hf O Hf O O O O O O O O Hf Hf O O Hf In Li O O In Li O O O In O O O In Li Li", "tags": "0100011001001011101011011001110111101000011011110111000011000001101010102222111211211221221221212221112212222111221111111222111212112121212222111111111111111111", "positions_angstrom": [[2.609, 7.785, 8.11], [5.271, 2.906, 13.905], [5.663, 5.964, 8.327], [4.306, 8.141, 6.162], [8.296, 1.01, 5.999], [8.721, 8.68, 11.348], [8.237, 10.13, 10.857], [8.242, 5.737, 7.322], [5.286, 4.387, 8.261], [10.477, 3.674, 12.011], [10.488, 8.053, 6.276], [6.395, 3.799, 7.252], [4.385, 6.133, 11.929], [2.153, 3.563, 5.542], [5.155, 3.918, 9.798], [1.103, 9.617, 9.484], [0.742, 6.485, 11.746], [8.825, 5.439, 5.836], [1.263, 8.073, 8.99], [3.838, 4.085, 7.599], [2.236, 4.182, 9.685], [5.367, 8.736, 11.754], [0.274, 1.742, 5.832], [4.944, 2.549, 16.928], [5.177, 0.542, 10.391], [6.728, 1.001, 6.329], [0.624, 3.317, 6.076], [6.613, 7.354, 15.118], [7.852, 6.869, 9.582], [9.576, 0.49, 10.572], [6.477, 1.127, 7.957], [5.937, 0.082, 9.047], [1.4, 7.278, 12.99], [7.319, 9.87, 9.545], [7.205, 0.193, 12.0], [6.797, 8.0, 7.346], [0.947, 3.338, 9.213], [1.538, 8.068, 5.758], [9.853, 0.628, 8.026], [2.889, 5.972, 6.087], [6.051, 10.086, 5.905], [5.515, 7.229, 12.356], [1.23, 1.729, 9.372], [4.785, 4.361, 5.182], [4.665, 0.516, 12.942], [1.174, 4.923, 12.044], [5.592, 10.363, 11.822], [0.213, 0.476, 9.382], [9.567, 6.902, 5.538], [10.28, 3.58, 10.357], [1.248, 7.598, 14.624], [8.288, 7.153, 11.098], [9.976, 4.324, 5.506], [4.895, 9.647, 8.227], [7.15, 6.618, 8.139], [6.222, 2.207, 5.345], [5.389, 7.337, 13.994], [1.241, 7.109, 10.316], [7.487, 4.775, 5.073], [0.604, 3.731, 7.631], [3.409, 4.463, 6.065], [5.507, 8.925, 6.908], [6.265, 3.812, 5.631], [4.084, 1.995, 13.34], [7.042, 6.686, 12.055], [0.049, 7.833, 7.928], [9.127, 4.107, 12.825], [2.859, 7.511, 6.527], [9.61, 6.416, 11.672], [9.984, 9.557, 5.927], [7.793, 8.291, 14.547], [9.77, 0.587, 6.42], [8.9, 3.595, 20.913], [1.908, 8.846, 20.92], [7.151, 10.26, 21.398], [3.651, 1.2, 22.927], [2.886, 1.75, 14.403], [3.709, 0.911, 17.641], [1.868, 3.433, 18.814], [5.402, 2.347, 22.501], [0.208, 4.037, 15.562], [7.052, 7.552, 19.041], [3.656, 8.892, 22.878], [3.662, 4.392, 10.986], [9.127, 7.181, 17.619], [1.904, 6.124, 21.11], [7.154, 6.451, 22.922], [7.195, 10.049, 19.279], [7.152, 5.01, 21.397], [1.903, 3.597, 20.916], [7.567, 2.911, 15.46], [5.406, 3.593, 20.914], [3.652, 10.259, 21.402], [8.948, 10.038, 17.183], [8.902, 8.844, 20.916], [7.287, 6.11, 17.672], [0.154, 6.451, 22.925], [5.401, 0.873, 21.113], [7.153, 1.202, 22.923], [7.116, 2.39, 18.635], [0.034, 5.7, 16.992], [0.181, 4.726, 19.217], [8.902, 2.348, 22.498], [3.654, 3.642, 22.872], [5.352, 10.317, 17.303], [1.905, 7.596, 22.502], [1.903, 0.874, 21.112], [0.152, 1.202, 22.925], [3.654, 6.449, 22.923], [3.564, 4.792, 19.167], [3.822, 4.802, 15.359], [3.898, 7.623, 18.331], [0.153, 10.261, 21.401], [3.653, 5.01, 21.396], [8.782, 8.813, 18.803], [0.477, 2.406, 12.87], [5.347, 3.509, 18.776], [3.377, 6.086, 17.097], [8.766, 4.675, 17.319], [2.638, 7.157, 15.378], [5.46, 5.076, 17.356], [5.404, 7.596, 22.498], [1.903, 2.347, 22.5], [0.152, 8.892, 22.876], [5.494, 8.871, 18.662], [3.712, 10.007, 19.294], [7.131, 4.838, 19.313], [8.903, 0.871, 21.11], [2.05, 8.703, 18.767], [5.401, 8.845, 20.914], [5.849, 3.785, 15.559], [0.796, 9.154, 14.658], [5.404, 6.122, 21.108], [10.452, 2.202, 18.666], [7.15, 8.893, 22.873], [6.153, 7.682, 16.643], [7.153, 3.644, 22.874], [3.675, 2.228, 19.15], [0.15, 3.644, 22.872], [0.152, 5.012, 21.398], [8.903, 7.596, 22.501], [8.904, 6.123, 21.11], [0.182, 9.622, 19.225], [8.814, 3.384, 18.86], [9.324, 9.44, 15.208], [8.414, 5.624, 13.637], [10.121, 0.956, 15.218], [3.52, 2.811, 12.045], [9.372, 2.812, 14.52], [7.046, 0.748, 17.697], [1.446, 7.064, 17.833], [0.016, 6.742, 15.254], [2.059, 2.145, 17.111], [2.172, 3.436, 15.384], [2.085, 10.076, 17.316], [7.071, 5.766, 15.27], [1.916, 4.718, 17.21], [0.302, 0.74, 17.24], [1.144, 0.819, 13.906], [3.712, 6.231, 14.105]]}, "structure_after_r2SCAN": {"cell_angstrom": [10.5, 10.5, 28.0], "elements": "O O O O O O Si O Si Si Si O O O O O Si Si Si O O O O O O Si Si Si O O O Si O O O O Si O O O O Si O O O O Si Si O O Si Si O O Si O O O O O Si Si Si Si O O O Si O O O Si O O Hf O O Hf Hf Hf O O O Hf O O O O Hf O O O Hf O O Hf O O O O Hf O Hf O O Hf O O O O O O Hf Hf Hf O Hf Hf O O O Hf Hf O Hf O O O Hf O Hf O O O O O O O O Hf Hf O O Hf In Li O O In Li O O O In O O O In Li Li", "tags": "0100011001001011101011011001110111101000011011110111000011000001101010102222111211211221221221212221112212222111221111111222111212112121212222111111111111111111", "positions_angstrom": [[2.609, 7.785, 8.11], [4.578, 3.47, 13.133], [5.663, 5.964, 8.327], [4.306, 8.141, 6.162], [8.296, 1.01, 5.999], [8.664, 8.736, 11.356], [8.218, 10.183, 10.833], [8.242, 5.737, 7.322], [5.286, 4.387, 8.261], [10.382, 3.795, 11.932], [10.488, 8.053, 6.276], [6.395, 3.799, 7.252], [4.178, 6.223, 11.507], [2.153, 3.563, 5.542], [5.158, 3.858, 9.781], [1.113, 9.64, 9.465], [0.602, 6.583, 11.637], [8.825, 5.439, 5.836], [1.258, 8.101, 8.959], [3.838, 4.085, 7.599], [2.274, 4.214, 9.705], [5.219, 8.897, 11.517], [0.274, 1.742, 5.832], [4.352, 2.902, 16.288], [5.194, 0.702, 10.343], [6.728, 1.001, 6.329], [0.624, 3.317, 6.076], [6.09, 7.624, 14.691], [7.888, 6.92, 9.538], [9.583, 0.525, 10.569], [6.477, 1.127, 7.957], [5.914, 0.108, 9.037], [1.296, 7.478, 12.783], [7.295, 9.894, 9.539], [7.193, 0.276, 11.972], [6.797, 8.0, 7.346], [0.999, 3.357, 9.2], [1.538, 8.068, 5.758], [9.853, 0.628, 8.026], [2.889, 5.972, 6.087], [6.051, 10.086, 5.905], [5.238, 7.331, 12.021], [1.248, 1.743, 9.345], [4.785, 4.361, 5.182], [4.713, 0.686, 12.925], [1.014, 5.057, 12.039], [5.561, 10.487, 11.765], [0.226, 0.5, 9.37], [9.567, 6.902, 5.538], [10.3, 3.595, 10.3], [0.798, 7.943, 14.316], [8.15, 7.227, 11.083], [9.976, 4.324, 5.506], [4.895, 9.647, 8.227], [7.15, 6.618, 8.139], [6.222, 2.207, 5.345], [4.855, 7.472, 13.621], [1.112, 7.096, 10.209], [7.487, 4.775, 5.073], [0.604, 3.731, 7.631], [3.409, 4.463, 6.065], [5.507, 8.925, 6.908], [6.265, 3.812, 5.631], [3.73, 2.021, 13.016], [6.794, 6.818, 11.87], [0.049, 7.833, 7.928], [8.893, 4.11, 12.498], [2.859, 7.511, 6.527], [9.463, 6.496, 11.713], [9.984, 9.557, 5.927], [7.181, 8.618, 14.065], [9.77, 0.587, 6.42], [8.293, 3.882, 20.317], [1.3, 9.133, 20.324], [6.543, 10.546, 20.802], [3.043, 1.487, 22.331], [2.738, 1.81, 14.283], [3.094, 1.203, 16.856], [1.249, 3.656, 18.204], [4.795, 2.634, 21.905], [-0.477, 4.429, 15.068], [6.45, 7.837, 18.533], [3.048, 9.178, 22.282], [3.7, 4.198, 11.042], [8.527, 7.43, 17.113], [1.296, 6.411, 20.514], [6.546, 6.737, 22.326], [6.583, 10.341, 18.666], [6.544, 5.296, 20.801], [1.295, 3.883, 20.32], [6.78, 3.111, 14.889], [4.798, 3.88, 20.318], [3.044, 10.546, 20.806], [8.32, 10.272, 16.596], [8.294, 9.131, 20.32], [6.704, 6.377, 17.179], [-0.454, 6.737, 22.329], [4.793, 1.159, 20.517], [6.545, 1.488, 22.327], [6.48, 2.617, 18.048], [-0.551, 5.947, 16.599], [-0.435, 5.005, 18.621], [8.294, 2.634, 21.902], [3.046, 3.929, 22.276], [4.742, 10.603, 16.646], [1.297, 7.882, 21.906], [1.295, 1.161, 20.516], [-0.456, 1.489, 22.329], [3.047, 6.735, 22.327], [2.975, 5.064, 18.587], [3.134, 5.084, 14.786], [3.308, 7.895, 17.847], [-0.455, 10.548, 20.805], [3.045, 5.296, 20.8], [8.153, 9.082, 18.244], [0.538, 2.734, 12.973], [4.732, 3.745, 18.179], [2.813, 6.288, 16.665], [8.146, 4.905, 16.795], [2.138, 7.584, 15.15], [4.84, 5.375, 16.79], [4.796, 7.883, 21.902], [1.295, 2.634, 21.904], [-0.456, 9.179, 22.28], [4.886, 9.182, 18.06], [3.121, 10.335, 18.657], [6.504, 5.066, 18.742], [8.295, 1.158, 20.514], [1.501, 8.986, 18.192], [4.793, 9.131, 20.318], [5.172, 4.196, 14.962], [0.26, 9.464, 14.137], [4.796, 6.408, 20.512], [9.826, 2.483, 18.128], [6.542, 9.18, 22.277], [5.589, 7.992, 16.188], [6.545, 3.93, 22.278], [3.05, 2.493, 18.443], [-0.458, 3.93, 22.276], [-0.455, 5.298, 20.802], [8.296, 7.883, 21.905], [8.296, 6.41, 20.514], [-0.419, 9.973, 18.613], [8.163, 3.608, 18.301], [8.744, 9.733, 14.622], [8.929, 5.879, 13.758], [9.526, 1.204, 14.735], [3.053, 2.379, 11.606], [8.688, 3.026, 14.269], [6.435, 1.006, 16.999], [0.819, 7.307, 17.434], [-0.507, 7.073, 14.778], [1.334, 2.403, 16.491], [1.481, 3.634, 14.676], [1.498, 10.3, 16.669], [6.627, 6.075, 14.92], [1.325, 4.953, 16.653], [-0.314, 0.922, 16.803], [0.78, 0.844, 13.726], [3.023, 6.668, 13.642]]}, "run_times": ["melt and quench of 2 cells with the learned potential PET-MAD, 64 runs (160 atoms): 4,083 to 8,524 s each on 4 vCPUs (AMD EPYC).", "r²SCAN relaxation, 127 runs (160 atoms): 105 to 904 s each on 16 vCPUs (AMD EPYC, Intel Xeon).", "HSE06 single point, 4 runs (160 atoms): 442 to 1,433 s each on 16 vCPUs (AMD EPYC, Intel Xeon)."]}